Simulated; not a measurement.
{"series": "CH3O*, on the clean faces of conductors", "what_changes": "the face", "about": "These values are gathered from the members' own records, and the series may have further members that aren't given here. A pair of members is compared in the methods that have both. The methods disagree on it if two put it in opposite orders, each by more than any stated margin, and it's otherwise too close to tell if one is within that margin. Signs are counted likewise. A percentage is null where the mean size is within the margin. Agreement between methods doesn't show that they're right.", "quantities": [{"quantity": "the energy of CH4(g) + H2O(g) → CH3O* + 1.5 H2(g), in eV", "methods_and_checks": ["Plane-wave PAW DFT. rev-vdW-DF2 made the structures and vibrations, from starts that learned potentials proposed, and r²SCAN+rVV10, optB88-vdW and RPBE are single points on those structures. optB88-vdW is close kin to rev-vdW-DF2, so their agreement shows little, and RPBE has no dispersion, so it binds large fragments too weakly. A star marks what is adsorbed. Each fragment is alone in its cell on a clean face, where a film that grows is crowded and rough. Energies are electronic, with no zero-point energy unless they say so. Against 9 binding energies of H, O and small molecules on Ru, Rh and Ir, derived from measurements, the mean absolute error was 0.33 eV (29% of the mean size) in rev-vdW-DF2, 0.49 (43%) in r²SCAN+rVV10, 0.33 (29%) in optB88-vdW and 0.29 (25%) in RPBE. In rev-vdW-DF2, all of them were too strong. RPBE's error is mostly that of NH₃ and two alkanes, which it binds too weakly or not at all. In rev-vdW-DF2, 7 differences between them of over 0.2 eV (0.61 on average) were 25% off, and 100% had the right sign. So rev-vdW-DF2 missed our pass mark (0.2 eV and 25%, with differences under 50% off and 85% right in sign). Trends between faces are barely tested. No measured case had a halogen, a precursor or a large ligand, or was on Mo or a compound."], "members": [{"member": "Al₃Sc(111)", "rev-vdW-DF2": -0.58, "r²SCAN+rVV10": -0.57, "optB88-vdW": -0.71, "RPBE": 0.22}, {"member": "Al₃Ta(110)", "rev-vdW-DF2": -0.44, "r²SCAN+rVV10": -0.38, "optB88-vdW": -0.57, "RPBE": 0.2}, {"member": "Al₃Ti(110)", "rev-vdW-DF2": -0.27, "r²SCAN+rVV10": -0.23, "optB88-vdW": -0.4, "RPBE": 0.37}, {"member": "C49-TiSi₂(021)", "rev-vdW-DF2": -0.38, "r²SCAN+rVV10": -0.39, "optB88-vdW": -0.47, "RPBE": 0.39}, {"member": "C54-TiSi₂(111)", "rev-vdW-DF2": 0.12, "r²SCAN+rVV10": 0.17, "optB88-vdW": 0.04, "RPBE": 0.86}, {"member": "C54-TiSi₂(131)", "rev-vdW-DF2": -0.66, "r²SCAN+rVV10": -0.57, "optB88-vdW": -0.78, "RPBE": -0.09}, {"member": "Co(0001)", "rev-vdW-DF2": 0.34, "r²SCAN+rVV10": 0.17, "optB88-vdW": 0.26, "RPBE": 1.16}, {"member": "CoAl(110)", "rev-vdW-DF2": 0.02, "r²SCAN+rVV10": -0.07, "optB88-vdW": -0.08, "RPBE": 0.9}, {"member": "CoSi(100)", "note": "It has a moment, but r²SCAN+rVV10 would make the whole slab a magnet. So that method ran without spin, and its energy includes rev-vdW-DF2's change with spin, of -0.00 eV.", "rev-vdW-DF2": 0.12, "r²SCAN+rVV10": 0.12, "optB88-vdW": 0.03, "RPBE": 0.79}, {"member": "CoSi₂(110)", "rev-vdW-DF2": -0.17, "r²SCAN+rVV10": -0.16, "optB88-vdW": -0.27, "RPBE": 0.56}, {"member": "CoSi₂(111)", "rev-vdW-DF2": 0.31, "r²SCAN+rVV10": 0.31, "optB88-vdW": 0.2, "RPBE": 0.92}, {"member": "CsCl-type RuSi(110)", "rev-vdW-DF2": 0.63, "r²SCAN+rVV10": 0.73, "optB88-vdW": 0.4, "RPBE": 1.17}, {"member": "Cu(111)", "rev-vdW-DF2": 0.9, "r²SCAN+rVV10": 0.75, "optB88-vdW": 0.8, "RPBE": 1.69}, {"member": "D0₂₃-ZrAl₃(110)", "rev-vdW-DF2": -0.66, "r²SCAN+rVV10": -0.65, "optB88-vdW": -0.77, "RPBE": -0.01}, {"member": "HfN(100)", "rev-vdW-DF2": -0.74, "r²SCAN+rVV10": -0.89, "optB88-vdW": -0.93, "RPBE": -0.25}, {"member": "HfSi(210)", "rev-vdW-DF2": -0.37, "r²SCAN+rVV10": -0.28, "optB88-vdW": -0.5, "RPBE": 0.15}, {"member": "Ir(100)", "rev-vdW-DF2": 0.59, "r²SCAN+rVV10": 0.53, "optB88-vdW": 0.51, "RPBE": 1.4}, {"member": "Ir(111)", "rev-vdW-DF2": 1.13, "r²SCAN+rVV10": 1.09, "optB88-vdW": 1.07, "RPBE": 1.99}, {"member": "Ir(211)", "rev-vdW-DF2": 0.26, "r²SCAN+rVV10": 0.21, "optB88-vdW": 0.18, "RPBE": 0.98}, {"member": "IrAl(110)", "rev-vdW-DF2": 0.32, "r²SCAN+rVV10": 0.34, "optB88-vdW": 0.2, "RPBE": 1.14}, {"member": "IrSi(011)", "rev-vdW-DF2": -0.21, "r²SCAN+rVV10": -0.28, "optB88-vdW": -0.31, "RPBE": 0.35}, {"member": "MnP-type RhSi(011)", "rev-vdW-DF2": -0.18, "r²SCAN+rVV10": -0.2, "optB88-vdW": -0.3, "RPBE": 0.38}, {"member": "Mo(110)", "rev-vdW-DF2": -0.54, "r²SCAN+rVV10": -0.57, "optB88-vdW": -0.63, "RPBE": 0.31}, {"member": "Mo(111)", "rev-vdW-DF2": -0.29, "r²SCAN+rVV10": -0.33, "optB88-vdW": -0.39, "RPBE": 0.44}, {"member": "Mo(321)", "rev-vdW-DF2": -0.82, "r²SCAN+rVV10": -0.89, "optB88-vdW": -0.92, "RPBE": -0.17}, {"member": "Mo₃Si(110)", "rev-vdW-DF2": 0.21, "r²SCAN+rVV10": 0.29, "optB88-vdW": 0.1, "RPBE": 0.79}, {"member": "Mo₅Si₃(110)", "rev-vdW-DF2": -0.1, "r²SCAN+rVV10": -0.05, "optB88-vdW": -0.21, "RPBE": 0.68}, {"member": "NbSi₂(10-12)", "rev-vdW-DF2": -0.29, "r²SCAN+rVV10": -0.29, "optB88-vdW": -0.37, "RPBE": 0.45}, {"member": "Ni(111)", "rev-vdW-DF2": 0.54, "r²SCAN+rVV10": 0.31, "optB88-vdW": 0.45, "RPBE": 1.36}, {"member": "NiAl(100)", "rev-vdW-DF2": -0.83, "r²SCAN+rVV10": -0.84, "optB88-vdW": -0.98, "RPBE": -0.16}, {"member": "NiAl(110)", "rev-vdW-DF2": 0.21, "r²SCAN+rVV10": 0.23, "optB88-vdW": 0.08, "RPBE": 0.98}, {"member": "NiSi(010)", "rev-vdW-DF2": -0.18, "r²SCAN+rVV10": -0.25, "optB88-vdW": -0.28, "RPBE": 0.45}, {"member": "NiSi(111)", "rev-vdW-DF2": -0.37, "r²SCAN+rVV10": -0.44, "optB88-vdW": -0.48, "RPBE": 0.23}, {"member": "NiSi₂(111)", "rev-vdW-DF2": -0.14, "r²SCAN+rVV10": -0.17, "optB88-vdW": -0.26, "RPBE": 0.43}, {"member": "Ni₂Al₃(10-11)", "rev-vdW-DF2": -0.81, "r²SCAN+rVV10": -0.79, "optB88-vdW": -0.94, "RPBE": -0.22}, {"member": "Pt(111)", "rev-vdW-DF2": 1.56, "r²SCAN+rVV10": 1.42, "optB88-vdW": 1.52, "RPBE": 2.5}, {"member": "PtSi(011)", "rev-vdW-DF2": -0.47, "r²SCAN+rVV10": -0.58, "optB88-vdW": -0.56, "RPBE": 0.09}, {"member": "Rh(100)", "rev-vdW-DF2": 0.66, "r²SCAN+rVV10": 0.6, "optB88-vdW": 0.57, "RPBE": 1.45}, {"member": "Rh(111)", "rev-vdW-DF2": 0.84, "r²SCAN+rVV10": 0.79, "optB88-vdW": 0.76, "RPBE": 1.68}, {"member": "Rh(211)", "rev-vdW-DF2": 0.4, "r²SCAN+rVV10": 0.38, "optB88-vdW": 0.31, "RPBE": 1.11}, {"member": "RhAl(110)", "rev-vdW-DF2": 0.26, "r²SCAN+rVV10": 0.3, "optB88-vdW": 0.14, "RPBE": 1.06}, {"member": "Ru(0001)", "rev-vdW-DF2": 0.34, "r²SCAN+rVV10": 0.32, "optB88-vdW": 0.28, "RPBE": 1.18}, {"member": "Ru(10-11)", "rev-vdW-DF2": 0.07, "r²SCAN+rVV10": 0.04, "optB88-vdW": 0.01, "RPBE": 0.9}, {"member": "Ru(10-15)", "rev-vdW-DF2": -0.03, "r²SCAN+rVV10": -0.05, "optB88-vdW": -0.11, "RPBE": 0.65}, {"member": "RuAl(100)", "rev-vdW-DF2": -0.34, "r²SCAN+rVV10": -0.19, "optB88-vdW": -0.49, "RPBE": 0.24}, {"member": "RuAl(110)", "rev-vdW-DF2": 0.15, "r²SCAN+rVV10": 0.21, "optB88-vdW": 0.04, "RPBE": 0.98}, {"member": "ScSi(010)", "rev-vdW-DF2": -0.69, "r²SCAN+rVV10": -0.64, "optB88-vdW": -0.84, "RPBE": -0.1}, {"member": "TaSi₂(10-12)", "rev-vdW-DF2": -0.21, "r²SCAN+rVV10": -0.22, "optB88-vdW": -0.29, "RPBE": 0.55}, {"member": "TiN(100)", "rev-vdW-DF2": -0.02, "r²SCAN+rVV10": -0.11, "optB88-vdW": -0.19, "RPBE": 0.55}, {"member": "Ti₅Si₃(0001)", "note": "It has no spin in r²SCAN+rVV10, which would make the slab a stronger magnet. Its energy includes rev-vdW-DF2's change with spin less the clean slab's, of -0.04 eV. It had the program's warning on its electronic state: unconfirmed state.", "rev-vdW-DF2": -1.48, "r²SCAN+rVV10": -1.47, "optB88-vdW": -1.56, "RPBE": -0.54}, {"member": "ZrSi₂(021)", "rev-vdW-DF2": -0.5, "r²SCAN+rVV10": -0.5, "optB88-vdW": -0.59, "RPBE": 0.24}, {"member": "hexagonal MoSi₂(10-11)", "rev-vdW-DF2": -0.18, "r²SCAN+rVV10": -0.24, "optB88-vdW": -0.3, "RPBE": 0.63}, {"member": "tetragonal MoSi₂(110)", "rev-vdW-DF2": 0.19, "r²SCAN+rVV10": 0.3, "optB88-vdW": 0.09, "RPBE": 0.85}, {"member": "tetragonal MoSi₂(112)", "rev-vdW-DF2": -0.33, "r²SCAN+rVV10": -0.34, "optB88-vdW": -0.44, "RPBE": 0.21}, {"member": "tetragonal WSi₂(112)", "rev-vdW-DF2": -0.39, "r²SCAN+rVV10": -0.41, "optB88-vdW": -0.49, "RPBE": 0.15}, {"member": "β-Mo₂N(001)", "rev-vdW-DF2": -0.05, "r²SCAN+rVV10": -0.09, "optB88-vdW": -0.16, "RPBE": 0.66}, {"member": "γ-TiAl(110)", "rev-vdW-DF2": -0.22, "r²SCAN+rVV10": -0.15, "optB88-vdW": -0.35, "RPBE": 0.47}, {"member": "δ-Ni₂Si(100)", "rev-vdW-DF2": 0.33, "r²SCAN+rVV10": 0.31, "optB88-vdW": 0.23, "RPBE": 1.06}, {"member": "ε-TaN(10-11)", "rev-vdW-DF2": -1.16, "r²SCAN+rVV10": -1.23, "optB88-vdW": -1.28, "RPBE": -0.3}, {"member": "η₂-CuAl(001)", "rev-vdW-DF2": -0.4, "r²SCAN+rVV10": -0.27, "optB88-vdW": -0.58, "RPBE": 0.24}, {"member": "θ-CuAl₂(001)", "rev-vdW-DF2": -0.45, "r²SCAN+rVV10": -0.57, "optB88-vdW": -0.58, "RPBE": 0.22}, {"member": "θ-CuAl₂(101)", "rev-vdW-DF2": -0.19, "r²SCAN+rVV10": -0.11, "optB88-vdW": -0.34, "RPBE": 0.48}], "agreement": {"margin": 0.05, "all methods but RPBE": {"on_each_member's_sign": {"agree": 53, "disagree": 0, "too_close_to_tell": 9}, "on_each_pair's_order": {"agree": 1665, "disagree": 28, "too_close_to_tell": 198}}, "all methods": {"on_each_member's_sign": {"agree": 27, "disagree": 30, "too_close_to_tell": 5}, "on_each_pair's_order": {"agree": 1602, "disagree": 81, "too_close_to_tell": 208}}, "r²SCAN+rVV10 against rev-vdW-DF2": {"on_each_member's_sign": {"agree": 56, "disagree": 0, "too_close_to_tell": 6}, "on_each_pair's_order": {"agree": 1685, "disagree": 13, "too_close_to_tell": 193}, "mean_difference": -0.0145, "mean_absolute_difference_as_percent_of_the_mean_size": 13.5, "mean_absolute_difference_in_changes_between_members_as_percent_of_their_mean_size": 14.1}, "optB88-vdW against rev-vdW-DF2": {"on_each_member's_sign": {"agree": 54, "disagree": 0, "too_close_to_tell": 8}, "on_each_pair's_order": {"agree": 1749, "disagree": 0, "too_close_to_tell": 142}, "mean_difference": -0.11, "mean_absolute_difference_as_percent_of_the_mean_size": 25.5, "mean_absolute_difference_in_changes_between_members_as_percent_of_their_mean_size": 5.8}, "RPBE against rev-vdW-DF2": {"on_each_member's_sign": {"agree": 31, "disagree": 26, "too_close_to_tell": 5}, "on_each_pair's_order": {"agree": 1679, "disagree": 34, "too_close_to_tell": 178}, "mean_difference": 0.705, "mean_absolute_difference_as_percent_of_the_mean_size": 164.0, "mean_absolute_difference_in_changes_between_members_as_percent_of_their_mean_size": 22.0}}}]}